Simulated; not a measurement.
{"subject": "Diffusion of one F adatom on fcc Co(100)", "series": ["Adatoms on fcc Co(100), in which the adatom changes", "F adatoms on metals' fcc (100) faces, in which the substrate's metal changes"], "substrate": "The cell has Co₈₀ and one adatom, in 10.06 × 10.06 Å at 90°, and is 22.8 Å high. It was cut from the fcc crystal (a = 3.557 Å in RPBE), with close-packed rows along x, and its lowest 32 atoms are held. In RPBE the slab's moments of over 0.3 μB are all parallel. The clean slab was relaxed in each semilocal method, also from one random shake, which found nothing lower by over 0.02 eV. No other reconstruction was tried, whatever the real face does.", "method": {"RPBE": "Plane-wave PAW in the DFT code, with a cutoff of 510 eV (the middle of a smooth one), 3 × 3 k-points centred on Γ, Gaussian smearing of 0.15 eV extrapolated to zero, and a dipole correction. Spin is collinear, with a free moment. Each site and saddle is converged to 0.03 eV/Å on DFT's own forces, and each saddle's DFT curvature along its path is negative or nearly zero, unless a doubt says otherwise. Forces had an SCF tolerance of 1e-6 eV an atom, which is looser than the default. Each energy had the default, and the program's search for lower electronic states. In a magnetic slab that search keeps the order of the slab's moments.", "r²SCAN+rVV10": "Converged in the same way at its own lattice constant (-1.5%), with a cutoff of 570 eV. Its points began at RPBE's, and it had no search of its own for other sites or paths.", "search": "The learned potential PET-MAD-S v1.6.0, corrected to this case's 13 RPBE points, proposed the structures. From 5 unlike places it found 1 site and traced 1 path between sites. Exchange with the surface's atoms isn't covered. Every energy here is DFT's, but which sites a saddle joins, and the stability of each point in other directions, rest on that corrected potential.", "left_out": "The energies have no zero-point or thermal part, and no spin–orbit coupling. The cell is neutral, and the surface has no defects but those named."}, "known_errors": ["Against 87 measured barriers on flat faces, mostly of metals, r²SCAN+rVV10's median error is 26% (0.08 eV), more often too high than too low, which misses our mark of 20%. Between cases that share an adatom or a substrate and differ by over 0.1 eV, it has the right order in 169 of 186 pairs, with a mean error of 47% of the mean difference. The measurements have errors too, and those of different laboratories sometimes differ severalfold. On the 67 that all three have, the median errors are 25% in r²SCAN+rVV10, 26% in PBEsol and 19% in RPBE.", "Against 26 measured adsorption energies of metal atoms, nearly all on metals, r²SCAN+rVV10's median error is 26% (0.53 eV; always guessing the measured median gives 15%), and it binds too strongly in 21. That misses our mark of 10%.", "A harder search from other starts, begun on another potential, was made for 24 random cases of this sort. It changed none of 31 barriers by over 0.03 eV, and 2 more had a value in only one of the searches. Rearranged structures are only met by chance, and it met one over 0.1 eV below the usual search's lowest in 1 of those cases. In one its lowest site was 1.6 eV (20%) higher.", "In 15 random cases on flat metals, two more layers with a finer k-mesh and more vacuum changed barriers by a mean of 0.01 eV (2% of their mean size) and at most 0.03 eV, and adsorption energies by a mean of 0.04 eV (1% or less of their mean size) and at most 0.14 eV. In 1 case the larger cell gave no barrier. In one more the two cells' lowest sites were unlike structures, 2.8 eV apart.", "In 11 random cases on flat metals, a wider cell changed barriers by a mean of 0.01 eV (3% of their mean size) and at most 0.07 eV, and adsorption energies by a mean of 0.04 eV (1% of their mean size) and at most 0.11 eV. In one more the two cells' lowest sites were unlike structures, 1.1 eV apart."], "meanings": "An adsorption energy is from the clean slab and the free atom, and is negative where the atom binds. A barrier for hopping is the highest saddle on the lowest route that was found from the adatom's lowest site to a copy of it, less that site's energy. A structure counts as rearranged, and not as a site, if an atom of the slab has left its place, or if the adatom lies over 2 Å below where it would touch the slab from above (by covalent radii).", "energies_eV": {"barrier for hopping, in the easiest direction": {"RPBE": 0.12, "r²SCAN+rVV10": 0.121}, "adsorption energy": {"RPBE": -4.065, "r²SCAN+rVV10": -4.395}}, "rates_per_second": {"about": "At 25, 100, 250 and 400 °C, for crossing one copy of that saddle from the site that its barrier counts from, by transition-state theory with no tunnelling or recrossing. Every method takes RPBE's prefactors, which treat the adatom alone, on a held slab, as a quantum harmonic oscillator. The prefactors haven't been checked against measurements, and an error of 0.1 eV in a barrier changes a rate 49-fold at 25 °C and 5.6-fold at 400 °C.", "hopping, in the easiest direction": {"prefactor": "5.0e12, 4.9e12, 4.8e12, 4.8e12 (from vibrations of 2.3, 5.5 and 10.5 THz at the site, and 2.9 and 9.6 THz across the saddle)", "RPBE": "4.6e10, 1.2e11, 3.4e11, 6.0e11", "r²SCAN+rVV10": "4.5e10, 1.1e11, 3.3e11, 5.9e11"}}, "routes_in_RPBE": {"barrier for hopping, in the easiest direction": "Routes of this height span the whole plane. On the corrected potential one of them has 2 moves, of 1.8 and 1.8 Å, and advances by (0.0, 2.5) Å."}, "sites_and_saddles_in_RPBE": {"lowest site": {"place": "a bridge", "nearest_neighbours_A": "2 Co at 2.01", "height_over_the_clean_slab's_outermost_atom_A": 1.64, "most_displaced_atom_of_the_slab": "Co, by 0.10 Å", "adatom's_Bader_charge_e": -0.7, "adatom's_Hirshfeld_moment_muB_along_the_top_layer's": 0.1, "change_in_the_work_function_eV": 0.26, "atoms_around_the_adatom_A": "F 0.00 0.00 0.00; Co -1.29 0.00 -1.54; Co 1.29 0.00 -1.54; Co -1.27 -2.56 -1.66; Co 1.27 2.56 -1.66; Co 1.27 -2.56 -1.66; Co -1.27 2.56 -1.66; Co 0.00 -1.24 -3.32; Co 0.00 1.24 -3.32; Co -3.77 0.00 -1.65; Co 3.78 0.00 -1.65"}, "saddle of the hop": {"energy_over_the_lowest_site_eV": 0.12, "place": "0.5 Å from a fourfold hollow", "nearest_neighbours_A": "1 Co at 2.00, 2 Co at 2.34", "height_over_the_clean_slab's_outermost_atom_A": 1.51, "most_displaced_atom_of_the_slab": "Co, by 0.09 Å", "adatom's_Bader_charge_e": -0.72, "adatom's_Hirshfeld_moment_muB_along_the_top_layer's": 0.11, "change_in_the_work_function_eV": 0.2, "adatom's_rough_share_of_the_motion_along_the_path": 0.93, "atoms_around_the_adatom_A": "F 0.00 0.00 0.00; Co -0.98 0.97 -1.45; Co 1.58 0.89 -1.47; Co -0.90 -1.59 -1.47; Co 1.64 -1.64 -1.54; Co 0.33 -0.33 -3.23; Co 0.31 2.17 -3.20; Co -2.17 -0.31 -3.20; Co -0.95 3.48 -1.52; Co -3.48 0.94 -1.52; Co 1.57 3.44 -1.51; Co -3.44 -1.58 -1.51"}}, "clean_surface": {"work_function_eV": {"RPBE": 4.36, "r²SCAN+rVV10": 4.43}, "top_layer's_d_band_centre_from_the_Fermi_level_eV": {"RPBE": {"Co": -1.45}}, "largest_Hirshfeld_moment_of_an_atom_muB": {"RPBE": 1.9, "r²SCAN+rVV10": 1.97}}, "free_atom": {"moment_muB": {"RPBE": 1.0, "r²SCAN+rVV10": 1.0}}, "run_times": ["r²SCAN+rVV10 relaxation of a bulk metal in the DFT code (1 atoms): 13 s on 8 vCPUs (AMD EPYC).", "r²SCAN+rVV10 relaxation of a clean slab (80 atoms): 447 s on 16 vCPUs (AMD EPYC).", "RPBE relaxation of a bulk metal in the DFT code (1 atoms): 6 s on 8 vCPUs (AMD EPYC).", "RPBE relaxation of a clean slab, 2 runs (80 atoms): 51 to 376 s each on 16 vCPUs (AMD EPYC, Intel Xeon).", "search for sites and paths on the learned potential PET-MAD-S v1.6.0 (81 atoms): 135 s on 8 vCPUs (AMD EPYC).", "RPBE single points that steer the search in the DFT code, 2 runs (81 atoms): 16 to 17 s each on one H100.", "search for sites and paths on the learned potential PET-MAD-S v1.6.0, corrected to the DFT points so far, 2 runs (81 atoms): 124 to 152 s each on 8 vCPUs (Intel Xeon).", "RPBE points that settle a minimum, and its search for lower states, in the DFT code (81 atoms): 43 s on one H100.", "RPBE points that settle a saddle, and its search for lower states, in the DFT code (81 atoms): 87 s on one H100.", "RPBE single point of a clean slab, with the search for lower states, in the DFT code (80 atoms): 30 s on one H100.", "RPBE states of a free atom in the DFT code (1 atoms): 22 s on 8 vCPUs (AMD EPYC 9755).", "RPBE single points for the adatom's vibrations in the DFT code, 2 runs (81 atoms): 30 to 33 s each on one H100.", "r²SCAN+rVV10 single point of a clean slab, with the search for lower states, in the DFT code (80 atoms): 1,002 s on 16 vCPUs (Intel Xeon).", "r²SCAN+rVV10 states of a free atom in the DFT code (1 atoms): 36 s on 8 vCPUs (AMD EPYC).", "r²SCAN+rVV10 points that settle a minimum, and its search for lower states, in the DFT code (81 atoms): 54 s on one H100.", "r²SCAN+rVV10 points that settle a saddle, and its search for lower states, in the DFT code (81 atoms): 102 s on one H100."]}